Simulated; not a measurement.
{"formula": "Hg2SeS", "space_group": "I-42d", "property": "orbital make-up of the electronic states", "method": {"name": "r²SCAN+rVV10, with Löwdin's projections of the states", "program": "our DFT code", "known_error": "In our tests on 61 crystals, our DFT code and VASP agreed within 0.05 eV on a centre and 1 point on a share nine times in ten, but another choice of orbitals often changes a share by 10 to 60% of itself, and typically moves a centre by 0.1 eV, or by 0.3 for an early metal's d and 0.7 for a metal's p."}, "notes": ["Our DFT code projects the states on free atoms' orbitals, made orthogonal by Löwdin's method, and our own script averages over energy, so counts and shares are approximate.", "A shell's centre is the mean energy of the middle 80% of its filled states, over all its element's atoms, and its marks are the means around their 10% and 90% points. Its count includes its share of the bonds, so a formally empty shell has one too.", "Energies are from the Fermi level, and states are counted down to −17 eV. A shell may have gaps between its marks, so its centre is a mean and needn't be a level. Weight in a distant band can pull a mark far out, and the centre too.", "Densities of states are of both spins, and are converged to about 5%, except beside narrow peaks and in dips. Those at the Fermi level are averaged over about 0.1 eV, so beside a steep edge they take in its tail.", "The rest of the states lies in shells that aren't named, such as most elements' outer s, or in no orbital, as between the atoms. Most metals' empty p shells aren't projected on, so their neighbours' counts and shares take in part of that weight.", "These states are calculated without spin–orbit coupling, which would split Hg 5d and Se 4p."], "caution": "The crystal's structure or ground state is in some doubt; see the notes after the results.", "structure": {"cell": {"a": 6.021, "c": 12.019}, "sites": [["Hg", "8d", 0.2647, 0.25, 0.125], ["Se", "4a", 0, 0, 0], ["S", "4b", 0, 0, 0.5]], "relaxed_in": "r²SCAN+rVV10", "starting_structure": "a calculated one from the Alexandria database"}, "values": {"filled_shells": {"Hg 5d": {"electrons_per_atom": 10.0, "centre_eV": -6.61, "lower_mark_eV": -7.1, "upper_mark_eV": -5.1}, "Se 4p": {"electrons_per_atom": 5.0, "centre_eV": -2.51, "lower_mark_eV": -6.4, "upper_mark_eV": -0.8}, "S 3p": {"electrons_per_atom": 5.0, "centre_eV": -2.95, "lower_mark_eV": -6.9, "upper_mark_eV": -0.9}}, "states_at_the_fermi_level_per_eV_per_atom": 0.005, "mean_states_per_eV_per_atom_in_ranges_from_the_fermi_level": {"−1.5 to 0 eV": 0.58, "−0.3 to 0 eV": 0.14, "0 to 0.3 eV": 0.001, "0 to 1.5 eV": 0.028}, "shares_at_the_fermi_level_percent": {"Se 4p": 46, "S 3p": 38, "Hg 5d": 14, "the rest": 2}, "states_at_the_fermi_level_per_eV_per_atom_of_its_element": {"Hg 5d": 0.001, "Se 4p": 0.01, "S 3p": 0.008}}, "ground_state": {"method": "r²SCAN+rVV10", "program": "our DFT code", "energy_above_hull_meV_per_atom": 35, "magnetic_order": "none"}, "notes_on_the_results": {"notes": ["Within 1.5 eV of the Fermi level the density of states, per eV and atom and averaged over about 0.1 eV, is highest (1.04) at −1.40 eV. It stays above half of that from −2.88 to −0.68 eV. Within 1.5 eV of the Fermi level it is lowest (0.002) at +0.15 eV.", "The remaining notes are on the crystal's structure and ground state.", "The ground state's bands, in r²SCAN+rVV10, touch or overlap only slightly, and that functional can close a real gap."]}, "run_times": {"this_property": ["Our DFT code, r²SCAN+rVV10 single point with density of states (8 atoms, 7×7×7 k-mesh, 12×12×12 k-mesh for the density of states): 26 s on 16 vCPUs (AMD EPYC)."]}}